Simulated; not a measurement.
{"material": "amorphous SiO₂/largely crystalline HfO₂ with an oxide layer of 50% Ce and 50% Gd, at 10.9×10¹⁴ cations/cm²", "family": "thinner and thicker dipole layers between amorphous silica and largely crystalline hafnia", "design": {"dopant": "Ce", "codopant": "Gd", "share": 50, "cations": 12}, "added_cations_1e14_per_cm2": {"Ce": 5.44, "Gd": 5.44}, "method": "Learned potentials made this structure. NEP89 quenched the two films, and PET-MAD relaxed them, and then, with every mass set to 25 u, melted the middle of the stack at 5000 K, held it at 3200 K for 4.5 ps, cooled it to 1400 K in 9 ps and then to 100 K, and relaxed it. r²SCAN in VASP at 420 eV (PAW, Γ point, dipole correction) then relaxed it for up to 12 steps, towards 0.12 eV/Å. Atoms tagged 0 stayed where the potentials put them, and those tagged 2 moved as one body. A threshold shift is the vacuum step of a blank, which is the same stack with a layer of HfO₂, less this stack's. The learned potential is poor for open 4f shells, so it melted Y in place of Gd, and only the DFT relaxation tells the two apart. There Gd is trivalent, with its 4f electrons held in the core, so their levels are left out of the gap. Our DFT code has no PAW file of Eu, Gd or Yb with 4f in the core, so VASP calculated these cells. The undoped ones are our DFT code's. The blank's layer has as many cations as this one. What HSE06 adds to the blank is taken from a blank with eight. No cell was tested for whether bonds still join the silica to the hafnia.", "check_against_measurements": "At this dose the method failed its check. With La, Al and Y, mean shifts from the blank were 0.37 V off, where predicting no shift gives 0.29, though the three came out in the measured order. From the stack with no layer, which wasn't the check's zero, they were 0.20 V off. The measured values were interpolated or scaled from other doses, and the other elements and quantities are unchecked at this one. No measured shift was compared for Ce. Measured with Gd alone, in other stacks: about −0.35 V from a cap of unknown dose, though +0.11 V without the gate's silicon overlayer (Caraveo-Frescas et al., Applied Physics Letters, 2012).", "limits": "There is no silicon channel, gate metal or fixed charge, and the layer was put at the interface by hand. The potentials have no explicit long-range electrostatics. PET-MAD's energies favour large dipoles more than r²SCAN's do, so it probably exaggerates differences between layers. The slab's free faces can set its gap. The melt's height is fixed by an assumed volume for each oxide, which the added thickness mostly repeats.", "note": "This is one small glass. Its step scatters from glass to glass by 0.6 to 1.2 V, depending on the layer, so only the mean of many is a prediction. A state's shares are of its weight inside VASP's PAW spheres, and another division would give other shares.", "zero_of_the_shifts": "The blank only adds HfO₂ to HfO₂, which should shift nothing, yet its vacuum step lies 0.41 ± 0.05 V from that of the stack with no layer, for an unknown cause. So the zero of these shifts is unsure by about that much, and those from the blank were mostly more negative than the measured ones.", "threshold_shift_of_all_cells_V": {"mean": -0.702, "standard_error": 0.07, "cells": 125, "mean_from_the_stack_with_no_layer": -0.285}, "r2SCAN": {"vacuum_step_hafnia_less_silica_eV": 0.551, "slab_gap_eV": 1.162, "highest_filled_state_shares": {"Si": 0.0, "O": 0.9, "Hf": 0.06, "Ce": 0.04, "Gd": 0.01}, "lowest_empty_state_shares": {"Si": 0.0, "O": 0.01, "Hf": 0.0, "Ce": 0.99, "Gd": 0.0}, "threshold_shift_V": -1.291, "largest_force_left_eV_per_angstrom": 0.255, "dopants": {"Ce": {"effective_coordination_number": 4.47, "oxygen_bond_angstrom": 2.19, "share_of_its_oxygens_on_Si": 0.5, "share_of_its_oxygens_on_Hf": 0.5}, "Gd": {"effective_coordination_number": 5.7, "oxygen_bond_angstrom": 2.316, "share_of_its_oxygens_on_Si": 0.6, "share_of_its_oxygens_on_Hf": 0.47}}, "Si_O_Si_bridges": 36, "oxygens_on_one_Si": 24, "O_O_bonds": 0}, "structure_from_the_learned_potentials": {"cell_angstrom": [10.5, 10.5, 32.0], "elements": "Si O O Si Si Si Si O O Si Si O Si O O O O O O Si O O Si O O O O Si O Si O Si O O O O O O Si O O O Si O Si O Si Si O Si O Si Si O O Si O O O O O O O Si O Si O O O O O O O O O O Hf O O O O O O Hf Hf O Hf Hf Hf Hf O Hf O O Hf Hf Hf O O O O O O Hf Hf O O O O O O O Hf O O Hf O O O O O Hf O Hf O O O O O O O Hf O Hf O Hf Hf O O O Hf O Hf Hf O O Ce O Ce O O O Ce O O O O O Gd Gd O Gd O Gd O Gd Gd O O Ce O O Ce O O Ce O", "tags": "111001111100101010001101100110101000101010111000011100101001101101110101111211211211111112111211211121221121112122111221211122121221121121112211111111111111111111111111111111111", "positions_angstrom": [[6.853, 6.26, 15.878], [8.238, 6.376, 11.862], [5.624, 2.672, 12.32], [3.596, 3.694, 6.645], [5.059, 10.08, 8.465], [4.931, 6.076, 13.604], [9.895, 2.767, 18.189], [0.088, 0.337, 13.963], [1.001, 5.87, 11.796], [0.744, 9.474, 13.37], [6.963, 6.134, 8.232], [6.933, 4.547, 8.523], [9.216, 9.94, 11.078], [4.485, 0.013, 5.255], [5.732, 5.269, 12.429], [4.47, 0.942, 7.769], [3.405, 3.011, 10.658], [0.477, 1.61, 7.912], [4.698, 9.013, 7.317], [1.615, 8.083, 7.104], [6.744, 3.035, 16.787], [0.116, 6.068, 9.335], [4.222, 6.594, 6.598], [2.087, 7.891, 10.472], [7.491, 3.825, 10.811], [10.227, 4.294, 7.254], [6.672, 10.283, 8.632], [8.113, 3.561, 16.104], [2.292, 2.054, 13.486], [5.058, 1.201, 6.252], [4.052, 0.786, 11.717], [3.952, 9.093, 5.854], [10.023, 0.099, 9.771], [4.401, 7.62, 5.317], [2.312, 8.982, 5.895], [0.42, 6.954, 7.032], [8.819, 4.835, 20.058], [8.428, 6.353, 7.53], [2.996, 4.053, 9.452], [5.656, 6.439, 7.34], [2.308, 9.895, 12.918], [4.059, 3.789, 8.193], [6.628, 3.956, 12.217], [5.988, 8.052, 11.742], [7.035, 3.184, 9.374], [4.502, 2.638, 5.801], [7.608, 0.792, 7.733], [0.862, 3.185, 7.729], [8.03, 2.126, 8.604], [7.352, 7.487, 11.048], [5.711, 5.8, 16.94], [1.468, 6.414, 10.325], [9.959, 5.845, 7.771], [2.048, 3.235, 6.629], [4.625, 2.04, 15.143], [10.395, 0.1, 8.166], [6.832, 6.906, 9.609], [1.39, 3.783, 9.156], [3.802, 5.15, 5.997], [4.32, 9.642, 9.767], [7.775, 3.586, 13.247], [8.996, 0.065, 7.304], [4.062, 5.058, 14.512], [4.726, 2.088, 11.088], [0.916, 9.347, 7.905], [4.358, 9.755, 18.664], [5.722, 2.29, 9.802], [0.94, 8.102, 14.203], [6.688, 1.162, 6.417], [2.874, 5.564, 9.956], [2.917, 7.122, 7.513], [3.734, 6.984, 13.006], [2.358, 5.132, 20.124], [6.682, 1.823, 22.041], [1.496, 1.006, 22.586], [6.8, 0.435, 26.745], [4.712, 6.501, 18.657], [2.87, 6.964, 18.153], [8.73, 6.212, 25.105], [0.688, 3.446, 18.935], [7.394, 7.069, 20.467], [9.994, 4.171, 24.364], [9.228, 3.989, 17.266], [3.731, 0.562, 14.368], [0.788, 9.128, 19.25], [4.179, 2.887, 22.361], [2.666, 6.952, 21.458], [7.638, 3.274, 20.906], [0.217, 2.536, 23.284], [5.328, 6.012, 25.615], [6.693, 8.679, 22.551], [5.668, 2.542, 23.751], [9.744, 9.978, 21.968], [3.641, 9.603, 25.573], [5.876, 10.454, 21.896], [10.405, 6.131, 23.78], [7.667, 7.79, 24.399], [6.751, 4.477, 22.173], [0.059, 2.756, 11.642], [0.253, 6.056, 18.831], [6.712, 5.013, 26.589], [1.981, 8.819, 20.853], [0.432, 7.712, 24.869], [5.56, 10.054, 25.555], [5.916, 6.303, 21.732], [3.976, 5.378, 22.064], [7.474, 2.878, 24.655], [6.17, 6.441, 23.804], [5.228, 8.499, 18.085], [0.564, 6.31, 21.783], [2.052, 2.675, 24.49], [9.133, 7.686, 22.949], [2.804, 0.746, 24.318], [6.126, 8.082, 25.725], [8.714, 2.243, 19.164], [8.362, 8.794, 21.184], [9.56, 3.073, 21.721], [6.446, 0.467, 23.938], [4.686, 4.298, 24.592], [3.282, 7.849, 23.101], [3.574, 6.743, 26.117], [2.971, 4.221, 23.549], [7.662, 7.454, 16.565], [2.584, 0.423, 21.037], [8.609, 9.469, 25.016], [9.953, 1.003, 24.46], [0.989, 0.503, 19.655], [8.965, 2.599, 26.694], [4.446, 7.372, 20.536], [1.901, 5.838, 24.082], [4.521, 1.489, 25.141], [0.348, 4.608, 20.664], [2.76, 9.652, 18.341], [8.242, 1.127, 25.576], [0.453, 8.824, 17.314], [10.227, 9.533, 23.82], [8.366, 4.254, 25.79], [4.494, 10.151, 20.251], [3.944, 0.169, 22.692], [1.456, 3.771, 22.178], [2.524, 7.87, 24.873], [1.519, 9.802, 24.621], [4.149, 3.766, 20.405], [1.892, 5.128, 17.849], [8.808, 2.42, 15.209], [5.858, 10.432, 14.119], [2.14, 8.474, 16.268], [5.963, 2.684, 19.711], [1.529, 1.42, 11.728], [2.212, 3.409, 16.604], [9.443, 8.413, 19.537], [7.193, 10.204, 20.355], [3.895, 8.673, 11.535], [5.597, 5.2, 19.965], [2.244, 0.543, 15.806], [3.857, 4.485, 18.278], [1.711, 6.153, 16.094], [8.343, 8.691, 10.591], [0.637, 2.203, 15.087], [4.554, 3.788, 16.246], [7.41, 0.1, 16.744], [1.858, 5.903, 13.964], [6.03, 6.878, 14.573], [6.088, 9.143, 15.87], [8.366, 0.501, 11.92], [2.203, 1.486, 17.872], [7.506, 1.291, 13.706], [7.763, 5.014, 15.428], [3.121, 2.05, 19.92], [9.631, 4.679, 12.237], [10.488, 9.344, 11.929], [4.765, 0.549, 17.763], [8.716, 6.478, 18.683], [0.053, 1.666, 17.227], [3.938, 9.11, 15.331], [6.856, 1.206, 18.307], [0.255, 4.394, 13.976]]}, "structure_after_r2SCAN": {"cell_angstrom": [10.5, 10.5, 32.0], "elements": "Si O O Si Si Si Si O O Si Si O Si O O O O O O Si O O Si O O O O Si O Si O Si O O O O O O Si O O O Si O Si O Si Si O Si O Si Si O O Si O O O O O O O Si O Si O O O O O O O O O O Hf O O O O O O Hf Hf O Hf Hf Hf Hf O Hf O O Hf Hf Hf O O O O O O Hf Hf O O O O O O O Hf O O Hf O O O O O Hf O Hf O O O O O O O Hf O Hf O Hf Hf O O O Hf O Hf Hf O O Ce O Ce O O O Ce O O O O O Gd Gd O Gd O Gd O Gd Gd O O Ce O O Ce O O Ce O", "tags": "111001111100101010001101100110101000101010111000011100101001101101110101111211211211111112111211211121221121112122111221211122121221121121112211111111111111111111111111111111111", "positions_angstrom": [[6.886, 6.353, 15.959], [8.239, 6.352, 11.86], [5.618, 2.683, 12.298], [3.596, 3.694, 6.645], [5.059, 10.08, 8.465], [4.967, 6.129, 13.672], [9.911, 2.92, 18.327], [0.188, 0.406, 14.044], [0.977, 5.896, 11.83], [0.824, 9.546, 13.43], [6.963, 6.134, 8.232], [6.933, 4.547, 8.523], [9.259, 10.0, 11.14], [4.485, 0.013, 5.255], [5.73, 5.273, 12.503], [4.47, 0.942, 7.769], [3.421, 3.109, 10.682], [0.477, 1.61, 7.912], [4.698, 9.013, 7.317], [1.615, 8.083, 7.104], [6.79, 3.181, 16.953], [0.123, 6.094, 9.34], [4.222, 6.594, 6.598], [2.081, 7.931, 10.552], [7.497, 3.823, 10.822], [10.227, 4.294, 7.254], [6.672, 10.283, 8.632], [8.143, 3.666, 16.215], [2.395, 2.096, 13.565], [5.058, 1.201, 6.252], [4.003, 0.815, 11.564], [3.952, 9.093, 5.854], [10.002, 0.113, 9.773], [4.401, 7.62, 5.317], [2.312, 8.982, 5.895], [0.42, 6.954, 7.032], [8.842, 5.031, 20.165], [8.428, 6.353, 7.53], [2.988, 4.098, 9.447], [5.656, 6.439, 7.34], [2.404, 9.958, 13.023], [4.059, 3.789, 8.193], [6.63, 3.972, 12.228], [6.031, 8.054, 11.762], [7.046, 3.192, 9.377], [4.502, 2.638, 5.801], [7.608, 0.792, 7.733], [0.862, 3.185, 7.729], [8.03, 2.126, 8.604], [7.392, 7.5, 11.057], [5.744, 5.955, 17.051], [1.452, 6.459, 10.363], [9.959, 5.845, 7.771], [2.048, 3.235, 6.629], [4.757, 2.119, 15.196], [10.395, 0.1, 8.166], [6.886, 6.934, 9.604], [1.39, 3.783, 9.156], [3.802, 5.15, 5.997], [4.338, 9.574, 9.754], [7.766, 3.618, 13.276], [8.996, 0.065, 7.304], [4.093, 5.16, 14.637], [4.719, 2.138, 11.05], [0.916, 9.347, 7.905], [4.346, 9.903, 18.822], [5.72, 2.314, 9.775], [0.966, 8.184, 14.278], [6.688, 1.162, 6.417], [2.845, 5.609, 9.945], [2.917, 7.122, 7.513], [3.778, 7.033, 13.044], [2.366, 5.34, 20.246], [6.722, 2.066, 22.175], [1.53, 1.243, 22.724], [6.831, 0.682, 26.858], [4.72, 6.65, 18.765], [2.903, 7.086, 18.179], [8.76, 6.458, 25.218], [0.697, 3.629, 19.065], [7.404, 7.277, 20.604], [10.025, 4.418, 24.476], [9.272, 4.118, 17.35], [3.738, 0.647, 14.539], [0.791, 9.363, 19.431], [4.21, 3.126, 22.512], [2.676, 7.15, 21.6], [7.676, 3.458, 21.027], [0.258, 2.785, 23.424], [5.358, 6.258, 25.727], [6.726, 8.944, 22.692], [5.696, 2.791, 23.885], [9.755, 10.206, 22.091], [3.671, 9.849, 25.686], [5.912, 10.702, 22.031], [10.428, 6.376, 23.912], [7.697, 8.036, 24.512], [6.786, 4.704, 22.253], [0.139, 2.803, 11.685], [0.277, 6.224, 18.943], [6.743, 5.259, 26.702], [1.983, 9.011, 21.005], [0.463, 7.959, 24.982], [5.591, 10.3, 25.667], [5.916, 6.495, 21.856], [3.997, 5.591, 22.186], [7.504, 3.124, 24.768], [6.208, 6.679, 23.906], [5.235, 8.666, 18.22], [0.575, 6.51, 21.903], [2.082, 2.921, 24.602], [9.158, 7.918, 23.073], [2.835, 0.993, 24.43], [6.156, 8.328, 25.838], [8.706, 2.425, 19.289], [8.373, 9.013, 21.343], [9.596, 3.299, 21.845], [6.476, 0.714, 24.05], [4.716, 4.545, 24.704], [3.325, 8.065, 23.218], [3.604, 6.989, 26.23], [2.997, 4.467, 23.693], [7.702, 7.554, 16.633], [2.624, 0.624, 21.209], [8.639, 9.715, 25.129], [9.983, 1.25, 24.573], [1.03, 0.723, 19.816], [8.995, 2.845, 26.807], [4.415, 7.535, 20.609], [1.931, 6.084, 24.195], [4.551, 1.735, 25.254], [0.386, 4.806, 20.803], [2.746, 9.752, 18.513], [8.273, 1.374, 25.688], [0.422, 8.959, 17.514], [10.26, 9.782, 23.95], [8.397, 4.501, 25.903], [4.509, 10.32, 20.402], [3.982, 0.407, 22.82], [1.496, 4.005, 22.313], [2.554, 8.117, 24.985], [1.549, 10.048, 24.734], [4.172, 3.959, 20.555], [1.904, 5.279, 17.965], [8.797, 2.52, 15.297], [5.736, 10.417, 14.113], [2.092, 8.588, 16.442], [5.98, 2.867, 19.849], [1.599, 1.456, 11.82], [2.248, 3.556, 16.721], [9.474, 8.586, 19.73], [7.214, 10.421, 20.488], [3.953, 8.729, 11.599], [5.613, 5.39, 20.082], [2.281, 0.703, 15.957], [3.861, 4.637, 18.427], [1.622, 6.265, 16.216], [8.414, 8.709, 10.695], [0.652, 2.297, 15.212], [4.588, 3.871, 16.386], [7.308, 0.296, 16.748], [1.866, 6.006, 14.084], [6.076, 6.928, 14.623], [6.076, 9.208, 15.981], [8.408, 0.519, 12.046], [2.259, 1.665, 18.047], [7.402, 1.331, 13.836], [7.771, 5.093, 15.494], [3.16, 2.245, 20.12], [9.644, 4.688, 12.32], [10.595, 9.485, 11.963], [4.697, 0.739, 17.941], [8.749, 6.689, 18.848], [0.07, 1.806, 17.375], [3.893, 9.208, 15.502], [6.823, 1.362, 18.436], [0.305, 4.415, 14.046]]}, "run_times": ["melt and quench of 2 cells with the learned potential PET-MAD, 64 runs (177 atoms): 2,506 to 5,642 s each on 4 vCPUs (AMD EPYC, Intel Xeon).", "r²SCAN relaxation in VASP, 128 runs (177 atoms): 2,319 to 20,330 s each on 16 vCPUs (AMD EPYC, Intel Xeon).", "HSE06 single point in VASP, 4 runs (177 atoms): 1,984 to 5,320 s each on 16 vCPUs (AMD EPYC)."]}